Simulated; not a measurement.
{"formula": "InGa3As4", "space_group": "P-43m", "property": "point defect", "of": {"defect": "In on Ga's site"}, "method": {"name": "HSE06 supercell at one k-point, with the atoms held where r²SCAN+rVV10 left them after a search in PBEsol, and corrected for its size", "program": "VASP 6.6.1, with our DFT code for the band gap and the permittivities, and pydefect 0.10.1 for the correction", "known_error": "This sort of defect wasn't checked systematically, but donors' levels deeper than 0.1 eV were 0.3 eV from measured ones on average, and anion vacancies' 0.5 eV."}, "notes": ["Charges from +2 to −2 were calculated, in a supercell of 48 atoms whose images lie 10.0 Å apart. There, at one mean-value k-point, away from Γ, VASP relaxed eleven defect structures with PBEsol, and then, with r²SCAN+rVV10, the best at each charge that the defect held. A relaxation stops, often at its first step in the second functional, once it is predicted to gain under 4 meV more in the first or 8 meV in the second, and that gain is counted. One that runs out of steps may have up to 50 meV left. The size correction (after Kumagai and Oba) uses a static permittivity of 14.3.", "VASP then ran HSE06 on one of the defect's structures and on the perfect cell, with the atoms held. Those are the states that were stable in r²SCAN or might become so, and the hybrid hasn't tested any other charge. The valence-band top is the perfect cell's highest level, moved by r²SCAN's step from its k-point to the true top, and the gap of 1.0 eV is HSE06's by our DFT code.", "An electron that might trap itself beside it wasn't sought. Only the nearest neighbours are listed, so longer bonds may be left out."], "caution": "The crystal's structure or ground state is in some doubt; see the notes after the results.", "values": {"host_band_gap_eV": 1.0, "stable_charges": [0], "transition_levels": []}, "structure": {"cell": {"a": 5.757}, "sites": [["In", "1a", 0, 0, 0], ["Ga", "3c", 0, 0.5, 0.5], ["As", "4e", 0.2596, 0.2596, 0.2596]], "relaxed_in": "r²SCAN+rVV10", "starting_structure": "an ordered model of a disordered alloy, made by putting other elements into a structure from the Materials Project or the Crystallography Open Database and relaxing it with the learned potential PET-OMat"}, "ground_state": {"method": "r²SCAN+rVV10", "program": "our DFT code", "energy_above_hull_meV_per_atom": 20, "magnetic_order": "none"}, "notes_on_the_results": {"notes": ["The defect is neutral at every Fermi level, with no level found in the gap. No positive state was found to be stable in the gap. No negative state was found to be stable in the gap.", "Counting from the valence-band top, the study from r²SCAN+rVV10's energies, in the same gap, has no level in the gap.", "At a charge of 0, it has 4 As at 2.61 Å, where Ga had 4 As at 2.46 Å.", "The remaining notes are on the crystal's structure and ground state.", "At its size, the gap in r²SCAN+rVV10 is typically 20 to 40% too narrow, by our tests, and can be under half the real one."]}, "run_times": {"this_property": ["Our DFT code, r²SCAN single point, 2 runs (8 atoms): 5 s (54 k-points) and 7 s (256 k-points) on 4 vCPUs (AMD EPYC).", "Our DFT code, r²SCAN single point with band energies, 3 runs (8 atoms): from 5 s (128 k-points, bands at 2 k-points) to 11 s (128 k-points, bands at 48 k-points) on 4 vCPUs (AMD EPYC), summing to 21 s.", "Our DFT code, HSE06 single point with band energies (8 atoms, 5×5×5 k-mesh, bands at 1 k-point): 36 s on 16 vCPUs (AMD EPYC).", "Our DFT code, r²SCAN DFPT Γ-point phonons, permittivity and Born charges with their ground state (8 atoms, 256 k-points, 256-point k-mesh for the density and further k-points of its own for the field's response): 33 s on 16 vCPUs (AMD EPYC).", "pydefect, finite-size charge corrections, 10 runs: 2 to 3 s each on 4 vCPUs (AMD EPYC), summing to 26 s.", "Its runs, timed or not, include those on the perfect crystal, and the semilocal search for the defect's structures."]}}